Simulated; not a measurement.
{"title": "Inhibitor's displacement, on α-cristobalite SiO₂(101) with 4.9 single silanols per nm²: first SiMe₃(NMe₂) binds at O–H and loses NMe₂ as HNMe₂; and in this step HfCl₄ displaces the grafted silyl group, which leaves with Cl", "sort": "inhibitor's displacement", "process": "Steps of this sort occur in area-selective deposition. These molecules and this surface are one of many combinations that were calculated for comparison, and need not be a working process.", "equation": "O–SiMe₃* + HfCl₄ → O–HfCl₃* + SiMe₃Cl", "notation": "A star marks what is bound to the surface. The atoms before a grafted atom count the surface's hydrogens that its ligands have taken, and it may be bonded to more. Me is methyl and NMe₂ is dimethylamido.", "surface": "α-cristobalite SiO₂(101) with 4.9 single silanols per nm², carrying the product of O–H* + SiMe₃(NMe₂) → O–SiMe₃* + HNMe₂. Its Si atom is bonded to one O of the face's own", "molecules": ["SiMe₃(NMe₂), (dimethylamino)trimethylsilane (DMATMS)", "HfCl₄, hafnium tetrachloride"], "series": [{"series": "on α-cristobalite SiO₂(101) with 4.9 single silanols per nm²: first SiMe₃(NMe₂) binds at O–H and loses NMe₂ as HNMe₂; and in this step MCl₄ displaces the grafted silyl group, which leaves with Cl", "what_changes": "the central atom M", "here": "Hf"}, {"series": "on α-cristobalite SiO₂(101) with 4.9 single silanols per nm²: first SiMe₃(NMe₂) binds at O–H and loses NMe₂ as HNMe₂; and in this step HfL₄ displaces the grafted silyl group, which leaves with L", "what_changes": "the ligand L", "here": "Cl"}], "method": {"slab": "The slab was cut from the bulk crystal, with two sheets of tetrahedra. Its lowest layers are held at the bulk's places, and their cut bonds are capped with H. Its top was annealed with the learned potential PET-MAD-S 1.6, and r²SCAN+rVV10 then chose among several forms. The cell has r²SCAN+rVV10's own lattice constants. For this record DFT relaxed all but the 40 held atoms of the slab's 124 (Si₃₃C₃H₂₄O₆₄), in a periodic cell of 12.86 by 12.86 Å at 99° (1.63 nm²) that is 25 Å high.", "dft": "Plane-wave PAW DFT in our DFT code, with a cutoff of 540 eV (around which the plane waves fade out), the Γ point alone, Gaussian smearing of 0.01 eV and a dipole correction. Each gas is one molecule in a box, at the same cutoff. Structures were converged on r²SCAN+rVV10's own forces, to 0.03 eV/Å unless a doubt says otherwise, by our optimiser, in which a learned potential only chooses the next point. Each energy is then a single point with a search for lower electronic states, magnetic ones included. The values in HSE06-D3(BJ), rev-vdW-DF2, RPBE and ωB97M-V are such single points on r²SCAN+rVV10's structures, and not those methods' own minima or saddles. RPBE has no dispersion term, so can put a state that dispersion binds, as it does a large adsorbed molecule, far too high.", "search": "Paths were searched with the potential PET-MAD (PET-MAD-S 1.6, learned from r²SCAN without spin), with D3(BJ) added. From 2 choices of reacting atoms it relaxed 288 poses with the bonds half made, tried to climb from 36 of them to saddles, and drove the bonds from 20 other starts, and found 18 paths, repeats included. A second learned potential made 171 further searches for saddles and relaxed 200 poses of the adsorbed gas. 6 of the lowest paths were then tried in DFT. The record gives one that runs downhill from the gas if there is one, and otherwise the lowest, preferring those without side reactions. Each saddle has a negative curvature in DFT, and was followed down on both sides. A lower path, or another reaction altogether, may exist. Any barrier between the gas and the path's start wasn't searched for in DFT.", "zero_point_terms": "They are harmonic, from the vibrations of 20 atoms at and around the reacting bonds, with all the others held. Each is for r²SCAN+rVV10's own states, and needn't suit a method whose value is between others.", "warnings": "The optimiser's points go through the program's interface for dynamics, which can warn of a trajectory's energy whenever the search jumps to an unrelated structure. A real change of electronic state at a given structure shows against its single point, and is then listed as a doubt."}, "known_errors": ["This sort of step hasn't been checked against measurements. Where 17 of our saddles' energies from the gas were set against experiments, mostly for small molecules on silicon and metals, r²SCAN+rVV10 was off by 0.38 eV on average (70% of their mean size), and too low in 16. On the same structures the error was 0.30 eV (55%) in rev-vdW-DF2, 0.28 eV (51%) in RPBE.", "In 97 random steps of this kind, searched with one potential, a second search with twice the tries found a path more than 0.1 eV lower, or one with no barrier, in 16, where barriers averaged 0.9 eV. Three slower ones hadn't ended, and neither search can find a mechanism that wasn't among its routes.", "On our structures, mostly of non-metals, VASP's single points repeated 133 of r²SCAN+rVV10's barriers to 0.008 eV on average (1% of their mean size), and 159 reaction energies to 0.012 eV (1%). A finer k-mesh moved such values by under 0.01 eV on average (under 1%), and by 0.17 eV at most.", "Energies are electronic ones, extrapolated to no smearing, with no zero-point, thermal or entropy terms and no spin–orbit coupling. They hold for this slab and coverage, and the slab's size wasn't varied for this case."], "reacting_bonds": {"site_and_mechanism": "across the silyl group's Si–O bond", "bonds_to_form": ["Hf125–O98", "Si112–Cl126"], "bonds_to_break": ["Si112–O98"], "bonds_free_to_break_or_stay": ["Hf125–Cl126"]}, "outcome": "One saddle was found on the path.", "values": [{"quantity": "barrier", "definition": "The energy of the saddle less that of the path's start.", "eV": {"r²SCAN+rVV10": 1.75, "HSE06-D3(BJ)": 1.89, "rev-vdW-DF2": 1.7, "RPBE": 2.39, "ωB97M-V": 1.66}, "agreement": "The slab's 4 methods with dispersion span 0.23 eV, or 13% of r²SCAN+rVV10's value.", "zero_point_term_to_add_eV": {"r²SCAN+rVV10": 0.0}}, {"quantity": "saddle's energy from the gas", "definition": "The energy of the saddle less that of the reactants apart. It's negative where the saddle lies below the gas's level.", "eV": {"r²SCAN+rVV10": 0.67, "HSE06-D3(BJ)": 0.71, "rev-vdW-DF2": 0.84, "RPBE": 2.55, "ωB97M-V": 0.51}, "agreement": "The slab's 4 methods with dispersion agree on the sign, and span 0.33 eV, or 49% of r²SCAN+rVV10's value. RPBE, without dispersion, has the same sign as r²SCAN+rVV10.", "zero_point_term_to_add_eV": {"r²SCAN+rVV10": 0.02}}, {"quantity": "reverse barrier", "definition": "The energy of the saddle less that of the path's end.", "eV": {"r²SCAN+rVV10": 1.48, "HSE06-D3(BJ)": 1.57, "rev-vdW-DF2": 1.44, "RPBE": 1.83, "ωB97M-V": 1.43}, "agreement": "The slab's 4 methods with dispersion span 0.14 eV, or 9% of r²SCAN+rVV10's value.", "zero_point_term_to_add_eV": {"r²SCAN+rVV10": 0.0}}, {"quantity": "largest rise", "definition": "Each method's own largest rise from one state to a later one, between the reactants and the products, among the states that it calculated. In r²SCAN+rVV10 it's from the path's start to the saddle.", "eV": {"r²SCAN+rVV10": 1.75, "HSE06-D3(BJ)": 1.89, "rev-vdW-DF2": 1.7, "RPBE": 2.55, "ωB97M-V": 1.66}, "agreement": "The slab's 4 methods with dispersion span 0.23 eV, or 13% of r²SCAN+rVV10's value.", "zero_point_term_to_add_eV": {"r²SCAN+rVV10": 0.0}}, {"quantity": "adsorption energy", "definition": "The energy of the path's start less that of the reactants apart. It's negative where the gas binds, before it reacts. Only places near the reacting sites were searched.", "eV": {"r²SCAN+rVV10": -1.08, "HSE06-D3(BJ)": -1.18, "rev-vdW-DF2": -0.87, "RPBE": 0.16, "ωB97M-V": -1.16}, "agreement": "The slab's 4 methods with dispersion agree on the sign, and span 0.31 eV, or 29% of r²SCAN+rVV10's value. RPBE, without dispersion, has the opposite sign to r²SCAN+rVV10.", "zero_point_term_to_add_eV": {"r²SCAN+rVV10": 0.02}}, {"quantity": "reaction energy", "definition": "The energy of the products apart less that of the reactants apart. It's negative where the step releases energy. The surface after was relaxed from this path's end, and may not be in its lowest form.", "eV": {"r²SCAN+rVV10": -0.35, "HSE06-D3(BJ)": -0.35, "rev-vdW-DF2": -0.23, "RPBE": -0.05, "ωB97M-V": -0.39}, "agreement": "The slab's 4 methods with dispersion agree on the sign, and span 0.16 eV, or 46% of r²SCAN+rVV10's value. RPBE, without dispersion, has the same sign as r²SCAN+rVV10.", "zero_point_term_to_add_eV": {"r²SCAN+rVV10": -0.02}}, {"quantity": "reaction energy before anything leaves", "definition": "The energy of the path's end less that of the reactants apart.", "eV": {"r²SCAN+rVV10": -0.81, "HSE06-D3(BJ)": -0.86, "rev-vdW-DF2": -0.6, "RPBE": 0.72, "ωB97M-V": -0.92}, "agreement": "The slab's 4 methods with dispersion agree on the sign, and span 0.32 eV, or 40% of r²SCAN+rVV10's value. RPBE, without dispersion, has the opposite sign to r²SCAN+rVV10.", "zero_point_term_to_add_eV": {"r²SCAN+rVV10": 0.03}}, {"quantity": "desorption energy of what leaves", "definition": "The energy of the products apart less that of the path's end. It includes the surface's relaxation afterwards, and no barrier to it was searched for.", "eV": {"r²SCAN+rVV10": 0.46, "HSE06-D3(BJ)": 0.5, "rev-vdW-DF2": 0.37, "RPBE": -0.77, "ωB97M-V": 0.53}, "agreement": "The slab's 4 methods with dispersion agree on the sign, and span 0.16 eV, or 35% of r²SCAN+rVV10's value. RPBE, without dispersion, has the opposite sign to r²SCAN+rVV10.", "zero_point_term_to_add_eV": {"r²SCAN+rVV10": -0.04}}], "rate_constants": {"about": "log₁₀ of rates in s⁻¹ over one saddle at one site, by harmonic transition-state theory. Each takes its method's energies, and r²SCAN+rVV10's quantum vibrations of the atoms that the zero-point terms cover, with those under 50 cm⁻¹ raised to that. The spread is that of the methods with dispersion. It isn't the whole error, since tunnelling, other paths, anharmonic motion and the other atoms' entropy are left out. None is given where a barrier is too low for the theory, or from a molecule that the method binds by under 3kT. They haven't been checked against measurements, and aren't rates of growth or etching.", "tables": [{"of": "From the gas over the saddle. It's for a free site and an ideal gas at 1 Torr, and holds while adsorbed molecules mostly desorb again. None is given where they would mostly fill the site.", "rates": [{"celsius": 100, "log10_per_second": {"r²SCAN+rVV10": null, "HSE06-D3(BJ)": null, "rev-vdW-DF2": -13.1, "RPBE": -36.3, "ωB97M-V": null}}, {"celsius": 200, "log10_per_second": {"r²SCAN+rVV10": -8.7, "HSE06-D3(BJ)": -9.1, "rev-vdW-DF2": -10.5, "RPBE": -28.8, "ωB97M-V": -7.0}, "spread_in_decades": 3.5}, {"celsius": 300, "log10_per_second": {"r²SCAN+rVV10": -7.3, "HSE06-D3(BJ)": -7.6, "rev-vdW-DF2": -8.7, "RPBE": -23.9, "ωB97M-V": -5.9}, "spread_in_decades": 2.8}, {"celsius": 400, "log10_per_second": {"r²SCAN+rVV10": -6.3, "HSE06-D3(BJ)": -6.6, "rev-vdW-DF2": -7.5, "RPBE": -20.4, "ωB97M-V": -5.0}, "spread_in_decades": 2.5}]}, {"of": "From the path's start over the saddle. The molecule can desorb instead, so this doesn't rank gases by how readily they react.", "rates": [{"celsius": 100, "log10_per_second": {"r²SCAN+rVV10": -12.2, "HSE06-D3(BJ)": -14.1, "rev-vdW-DF2": -11.5, "RPBE": null, "ωB97M-V": -11.0}, "spread_in_decades": 3.1}, {"celsius": 200, "log10_per_second": {"r²SCAN+rVV10": -7.2, "HSE06-D3(BJ)": -8.7, "rev-vdW-DF2": -6.6, "RPBE": null, "ωB97M-V": -6.2}, "spread_in_decades": 2.5}, {"celsius": 300, "log10_per_second": {"r²SCAN+rVV10": -3.9, "HSE06-D3(BJ)": -5.2, "rev-vdW-DF2": -3.5, "RPBE": null, "ωB97M-V": -3.1}, "spread_in_decades": 2.1}, {"celsius": 400, "log10_per_second": {"r²SCAN+rVV10": -1.6, "HSE06-D3(BJ)": -2.7, "rev-vdW-DF2": -1.2, "RPBE": null, "ωB97M-V": -0.9}, "spread_in_decades": 1.8}]}, {"of": "Backwards from the path's end over the saddle. The molecule can desorb instead, so this doesn't rank gases by how readily they react.", "rates": [{"celsius": 100, "log10_per_second": {"r²SCAN+rVV10": -7.9, "HSE06-D3(BJ)": -9.0, "rev-vdW-DF2": -7.3, "RPBE": null, "ωB97M-V": -7.1}, "spread_in_decades": 1.9}, {"celsius": 200, "log10_per_second": {"r²SCAN+rVV10": -3.6, "HSE06-D3(BJ)": -4.5, "rev-vdW-DF2": -3.2, "RPBE": null, "ωB97M-V": -3.1}, "spread_in_decades": 1.4}, {"celsius": 300, "log10_per_second": {"r²SCAN+rVV10": -0.9, "HSE06-D3(BJ)": -1.6, "rev-vdW-DF2": -0.5, "RPBE": null, "ωB97M-V": -0.4}, "spread_in_decades": 1.2}, {"celsius": 400, "log10_per_second": {"r²SCAN+rVV10": 1.1, "HSE06-D3(BJ)": 0.4, "rev-vdW-DF2": 1.4, "RPBE": null, "ωB97M-V": 1.5}, "spread_in_decades": 1.1}]}]}, "notes": ["A separate search over sites and conformers found no product of this equation alone that lies more than 0.05 eV below this path's.", "The first path began above the adsorbed complex, and had its top at +0.86 eV from the reactants apart in r²SCAN+rVV10. So the potential also drove the step's bonds from that complex, and DFT tried the lowest of those paths. This record gives the second path. The first's last energy is -0.27 eV."], "states": {"about": "All of these are r²SCAN+rVV10's, unless a key names another method. An atom's number is its place in the cell, and a bonded neighbour is any atom within about 1.3 times the sum of the covalent radii, which at a saddle can be a mere contact. Energies count from the surface before the step, with any arriving gas far away. An imaginary wavenumber is from DFT's curvature along a direction that the optimiser's model gave, so its size is a lower limit. A slab's gap and edges are those of the whole thin slab at its k-points, surface states and underside included, so they aren't the material's own. Where a molecule has no bound empty level, its LUMO is a state of its box. The dipole is the whole cell's, and is positive where its positive end is on top.", "in_order": [{"state": "the surface before the step", "is": "a minimum", "lengths_Å": {"Si112–O98": 1.67}, "bonded_neighbours_Å": {"O98": "Si74 1.60, Si112 1.67", "Si112": "O98 1.67, C121 1.86, C117 1.86, C113 1.86"}, "bader_charges_e": {"O98": -1.69, "Si112": 3.05}, "gap_eV": {"r²SCAN+rVV10": 5.97, "HSE06-D3(BJ)": 6.82}, "band_edges_from_the_vacuum_eV": {"r²SCAN+rVV10": {"highest_filled": -7.32, "lowest_empty": -1.35}, "HSE06-D3(BJ)": {"highest_filled": -7.99, "lowest_empty": -1.17}}, "dipole_e_Å": 0.13}, {"state": "the arriving gas", "is": "a molecule of HfCl₄", "lengths_Å": {"Hf125–Cl126": 2.3}, "bonded_neighbours_Å": {"Hf125": "Cl127 2.30, Cl126 2.30, Cl128 2.30, Cl129 2.30", "Cl126": "Hf125 2.30"}, "bader_charges_e": {"Hf125": 2.39, "Cl126": -0.6}, "homo_lumo_gap_eV": {"r²SCAN+rVV10": 5.88, "HSE06-D3(BJ)": 6.82}}, {"state": "the path's start", "is": "a minimum", "energy_eV": -1.08, "lengths_Å": {"Hf125–O98": 5.11, "Si112–Cl126": 6.0, "Si112–O98": 1.67, "Hf125–Cl126": 2.32}, "bonded_neighbours_Å": {"O98": "Si74 1.60, Si112 1.67", "Si112": "O98 1.67, C113 1.86, C121 1.86, C117 1.86", "Hf125": "O104 2.25, Cl127 2.31, Cl126 2.32, Cl129 2.38, Cl128 2.39", "Cl126": "Hf125 2.32"}, "bader_charges_e": {"O98": -1.69, "Si112": 3.05, "Hf125": 2.48, "Cl126": -0.61, "sum over the atoms from the gas": -0.04}, "gap_eV": {"r²SCAN+rVV10": 4.98, "HSE06-D3(BJ)": 5.97}, "dipole_e_Å": -0.32, "other_bonds_since_the_reactants": "O104–Hf125 formed"}, {"state": "the saddle", "is": "a saddle", "energy_eV": 0.67, "lengths_Å": {"Hf125–O98": 2.18, "Si112–Cl126": 2.78, "Si112–O98": 2.45, "Hf125–Cl126": 2.39}, "angles_deg": {"Si112–O98–Hf125": 101, "Cl126–Hf125–O98": 82, "O98–Si112–Cl126": 70, "Hf125–Cl126–Si112": 88}, "imaginary_wavenumber_per_cm": 146, "bonded_neighbours_Å": {"O98": "Si74 1.64, Hf125 2.18", "Si112": "C121 1.84, C117 1.84, C113 1.86", "Hf125": "O98 2.18, O104 2.24, Cl127 2.36, Cl126 2.39, Cl128 2.42, Cl129 2.48", "Cl126": "Hf125 2.39"}, "bader_charges_e": {"O98": -1.56, "Si112": 2.82, "Hf125": 2.57, "Cl126": -0.64}, "gap_eV": {"r²SCAN+rVV10": 4.37, "HSE06-D3(BJ)": 5.24}, "dipole_e_Å": -0.36, "other_bonds_since_the_reactants": "O104–Hf125 formed"}, {"state": "the path's end", "is": "a minimum", "energy_eV": -0.81, "lengths_Å": {"Hf125–O98": 1.97, "Si112–Cl126": 2.2, "Si112–O98": 3.85, "Hf125–Cl126": 2.63}, "bonded_neighbours_Å": {"O98": "Si74 1.62, Hf125 1.97", "Si112": "C121 1.84, C117 1.85, C113 1.85, Cl126 2.20", "Hf125": "O98 1.97, O104 2.25, Cl128 2.41, Cl127 2.43, Cl129 2.44, Cl126 2.63", "Cl126": "Si112 2.20, Hf125 2.63"}, "bader_charges_e": {"O98": -1.49, "Si112": 2.92, "Hf125": 2.6, "Cl126": -0.75}, "gap_eV": {"r²SCAN+rVV10": 4.67, "HSE06-D3(BJ)": 5.67}, "dipole_e_Å": -0.07, "other_bonds_since_the_reactants": "O104–Hf125 formed"}, {"state": "the surface after the step", "is": "a minimum", "lengths_Å": {"Hf125–O98": 1.92}, "bonded_neighbours_Å": {"O98": "Si74 1.62, Hf125 1.92", "Hf125": "O98 1.92, O104 2.35, Cl129 2.33, Cl127 2.36, Cl128 2.38"}, "bader_charges_e": {"O98": -1.48, "Hf125": 2.54}, "gap_eV": {"r²SCAN+rVV10": 5.38, "HSE06-D3(BJ)": 6.35}, "band_edges_from_the_vacuum_eV": {"r²SCAN+rVV10": {"highest_filled": -8.23, "lowest_empty": -2.86}, "HSE06-D3(BJ)": {"highest_filled": -8.85, "lowest_empty": -2.5}}, "dipole_e_Å": -0.45, "other_bonds_since_the_reactants": "O104–Hf125 formed"}, {"state": "the leaving gas", "is": "a molecule of SiC₃H₉Cl", "lengths_Å": {"Si112–Cl126": 2.08}, "bonded_neighbours_Å": {"Si112": "C113 1.86, C121 1.86, C117 1.86, Cl126 2.08", "Cl126": "Si112 2.08"}, "bader_charges_e": {"Si112": 2.96, "Cl126": -0.81}, "homo_lumo_gap_eV": {"r²SCAN+rVV10": 7.09, "HSE06-D3(BJ)": 7.36}}]}, "structures": {"about": "Positions in Å of the reacting groups and the atoms that hold them, with the vacuum along +z. The slab is periodic in its plane, so two bonded atoms may be printed a cell apart. The minima and saddles are r²SCAN+rVV10's.", "the path's start": "Si74 1.17 10.55 12.37; O98 1.25 11.17 13.85; O104 5.05 11.37 14.19; Si112 0.63 10.87 15.36; C113 2.02 11.16 16.56; H114 1.72 11.01 17.59; H115 2.84 10.47 16.35; H116 2.39 12.19 16.47; C117 -0.77 12.07 15.65; H118 -1.10 12.05 16.69; H119 -1.62 11.82 15.02; H120 -0.42 13.09 15.42; C121 0.02 9.12 15.42; H122 -0.78 8.95 14.69; H123 -0.40 8.88 16.41; H124 0.82 8.40 15.22; Hf125 5.68 12.07 16.23; Cl126 5.45 12.59 18.49; Cl127 7.90 12.51 15.76; Cl128 4.44 13.98 15.49; Cl129 5.55 9.72 16.58", "the saddle": "Si74 1.26 10.58 12.67; O98 1.42 11.02 14.24; O104 4.62 11.28 13.97; Si112 -0.26 10.18 15.81; C113 -0.14 9.58 17.56; H114 -0.82 8.72 17.64; H115 0.86 9.22 17.80; H116 -0.42 10.34 18.29; C117 -1.45 11.55 15.48; H118 -1.61 12.15 16.37; H119 -2.40 11.11 15.16; H120 -1.10 12.20 14.68; C121 -0.45 8.65 14.82; H122 -0.54 8.75 13.75; H123 -1.40 8.24 15.19; H124 0.34 7.93 15.06; Hf125 3.07 11.49 15.58; Cl126 1.27 12.16 17.01; Cl127 4.71 11.45 17.27; Cl128 3.51 13.83 15.14; Cl129 3.02 9.02 15.81", "the path's end": "Si74 1.29 10.66 12.39; O98 1.74 11.20 13.85; O104 4.67 11.60 14.15; Si112 -0.94 10.25 16.44; C113 -1.90 9.96 17.99; H114 -2.94 9.73 17.72; H115 -1.51 9.12 18.56; H116 -1.91 10.85 18.64; C117 -1.39 11.80 15.56; H118 -1.42 12.65 16.24; H119 -2.38 11.69 15.10; H120 -0.68 12.02 14.76; C121 -0.79 8.74 15.40; H122 -0.22 8.92 14.49; H123 -1.80 8.44 15.11; H124 -0.32 7.92 15.94; Hf125 2.90 11.07 15.43; Cl126 1.05 10.71 17.26; Cl127 4.80 10.74 16.92; Cl128 2.69 13.38 16.09; Cl129 2.74 8.65 15.29"}, "run_times": ["search for the lowest product with the learned potential PET-MAD and D3(BJ), 2 runs (129 to 134 atoms): 604 to 792 s each on 16 vCPUs (AMD EPYC).", "first guesses at the step's saddles with the learned potential PET-MAD and D3(BJ), 2 runs (129 to 134 atoms): 273 to 447 s each on 16 vCPUs (Intel Xeon).", "relaxations with a learned potential, and not DFT, 3 runs (115 to 129 atoms): 37 to 72 s each on one shared H100.", "checks of the proposed structures with the learned potential PET-MAD and D3(BJ), 3 runs (129 to 134 atoms): 56 to 258 s each on 8 vCPUs (AMD EPYC, Intel Xeon).", "r²SCAN+rVV10 relaxation in our DFT code, with the learned potential PET-MAD choosing the steps, 17 runs (112 to 129 atoms): 32 to 288 s each on 16 vCPUs (AMD EPYC, AMD EPYC 9755, Intel Xeon).", "r²SCAN+rVV10 single point in our DFT code, with a search for lower electronic states, 23 runs (112 to 129 atoms): 43 to 280 s each on 16 vCPUs (AMD EPYC, AMD EPYC 9755, Intel Xeon).", "r²SCAN+rVV10 relaxation of a molecule in our DFT code, with the learned potential PET-MAD choosing the steps, 4 runs (5 to 22 atoms): 17 to 77 s each on 8 vCPUs (AMD EPYC, AMD EPYC 9755, Intel Xeon).", "r²SCAN+rVV10 single point of a molecule in our DFT code, with a search for lower electronic states, 4 runs (5 to 22 atoms): 31 to 63 s each on 8 vCPUs (AMD EPYC, AMD EPYC 9755).", "search for the step's paths with the learned potential PET-MAD and D3(BJ) (129 atoms): 4,464 s on 16 vCPUs (Intel Xeon).", "searches for saddles and their ends with a learned potential, and not DFT, 3 runs (129 atoms): 30 to 334 s each on one shared H100.", "turning groups about their bonds, with no energies: 2 s on 4 vCPUs (Intel Xeon).", "r²SCAN+rVV10 search for saddles and their ends in our DFT code, with the learned potential PET-MAD choosing the steps, 2 runs (129 atoms): 1,309 to 4,176 s each on 16 vCPUs (AMD EPYC 9755, Intel Xeon).", "rev-vdW-DF2 single point in our DFT code, with a search for lower electronic states, 2 runs (115 to 124 atoms): 40 to 80 s each on 16 vCPUs (AMD EPYC).", "RPBE single point in our DFT code, with a search for lower electronic states, 2 runs (115 to 124 atoms): 28 to 30 s each on 16 vCPUs (AMD EPYC).", "HSE06-D3(BJ) single point in our DFT code, with a search for lower electronic states (115 atoms): 505 s on 16 vCPUs (Intel Xeon).", "ωB97M-V single point in our DFT code, with a search for lower electronic states (115 atoms): 814 s on 16 vCPUs (AMD EPYC).", "rev-vdW-DF2 single point of a molecule in our DFT code, with a search for lower electronic states, 3 runs (5 to 14 atoms): 22 to 50 s each on 8 vCPUs (AMD EPYC, AMD EPYC 9755).", "RPBE single point of a molecule in our DFT code, with a search for lower electronic states, 3 runs (5 to 14 atoms): 8 to 17 s each on 8 vCPUs (AMD EPYC, AMD EPYC 9755).", "HSE06-D3(BJ) single point of a molecule in our DFT code, with a search for lower electronic states, 3 runs (5 to 14 atoms): 24 to 53 s each on 8 vCPUs (AMD EPYC, AMD EPYC 9755).", "ωB97M-V single point of a molecule in our DFT code, with a search for lower electronic states, 3 runs (5 to 14 atoms): 49 to 180 s each on 8 vCPUs (AMD EPYC, AMD EPYC 9755).", "HSE06-D3(BJ) single point in our DFT code, with a search for lower electronic states (124 atoms): 18 s on one H200.", "ωB97M-V single point in our DFT code, with a search for lower electronic states (124 atoms): 26 s on one H200.", "rev-vdW-DF2 single points on 4 structures in our DFT code, with a search for lower electronic states, 2 runs (129 atoms): 372 to 382 s each on 16 vCPUs (AMD EPYC 9755, Intel Xeon).", "RPBE single points on 4 structures in our DFT code, with a search for lower electronic states, 2 runs (129 atoms): 292 to 438 s each on 16 vCPUs (AMD EPYC 9755, Intel Xeon).", "HSE06-D3(BJ) single points on 4 structures in our DFT code, with a search for lower electronic states, 2 runs (129 atoms): 835 to 1,540 s each on 16 vCPUs (AMD EPYC 9755, Intel Xeon).", "a run of our DFT code that needed more memory (129 atoms): 4,809 s on 16 vCPUs (Intel Xeon).", "ωB97M-V single points on 4 structures in our DFT code, with a search for lower electronic states (129 atoms): 4,376 s on 32 vCPUs (AMD EPYC 9755).", "r²SCAN+rVV10 force constants by finite differences in our DFT code, 9 runs (115 to 129 atoms): 328 to 2,969 s each on 16 vCPUs (AMD EPYC, AMD EPYC 9755, Intel Xeon).", "r²SCAN+rVV10 force constants by finite differences in our DFT code, 3 runs (5 to 14 atoms): 82 to 752 s each on 8 vCPUs (AMD EPYC, AMD EPYC 9755).", "search for paths from the adsorbed complex with the learned potential PET-MAD and D3(BJ) (129 atoms): 3,684 s on 8 vCPUs (AMD EPYC 9755).", "r²SCAN+rVV10 search for a saddle in our DFT code, with the learned potential PET-MAD choosing the steps, 2 runs (129 atoms): 225 to 346 s each on 16 vCPUs (AMD EPYC 9755).", "ωB97M-V single points on 4 structures in our DFT code, with a search for lower electronic states (129 atoms): 157 s on one H100."]}